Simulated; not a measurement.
{"formula": "YZr9O20", "space_group": "P1", "property": "spontaneous polarisation and its reversal", "method": {"name": "r²SCAN, with a search for a non-polar structure from which the Berry phase could be followed, at 0 K", "program": "The DFT code, with our own scripts for that search", "known_error": "The error of these figures isn't known, since our tests against measurement counted no such run."}, "notes": ["References were sought only in the crystal's primitive cell. An antipolar order that needs a larger cell wasn't tried, and could lie far lower, even below the crystal.", "The search can miss a real ferroelectric, as in our tests it did NaNO₂, which reverses by turning its groups.", "The remaining notes are on the crystal's structure and ground state.", "Where the moments lie on non-metals, the gap in r²SCAN can be far narrower than a hybrid functional's.", "r²SCAN can choose the wrong magnetic order, or give one to a crystal that really has none."], "caution": "Some of these results are doubtful; see the notes after them.", "structure": {"cell": {"a": 6.464, "b": 7.267, "c": 8.12, "alpha": 76.77, "beta": 74.65, "gamma": 72.62}, "sites": [["Y", "1a", -0.0026, 0.0008, -0.0001], ["Zr", "1a", 0.1858, 0.3116, 0.6185], ["Zr", "1a", 0.2112, 0.7898, 0.6089], ["Zr", "1a", 0.3905, 0.6051, 0.2002], ["Zr", "1a", 0.4045, 0.0936, 0.1816], ["Zr", "1a", 0.601, 0.3941, 0.7995], ["Zr", "1a", 0.6006, 0.9007, 0.7898], ["Zr", "1a", 0.7851, 0.7031, 0.4004], ["Zr", "1a", 0.8134, 0.1934, 0.3972], ["Zr", "1a", 0.9775, 0.5065, 1.0006], ["O", "1a", 0.0204, 0.6669, 0.1707], ["O", "1a", 0.0776, 0.2283, 0.1443], ["O", "1a", 0.1198, 0.0687, 0.4626], ["O", "1a", 0.2014, 0.6027, 0.4557], ["O", "1a", 0.2366, 0.4705, 0.7799], ["O", "1a", 0.284, 0.0172, 0.7378], ["O", "1a", 0.3276, 0.8816, 0.0677], ["O", "1a", 0.411, 0.4016, 0.0518], ["O", "1a", 0.36, 0.2516, 0.3768], ["O", "1a", 0.4822, 0.8139, 0.3391], ["O", "1a", 0.5268, 0.679, 0.6587], ["O", "1a", 0.5765, 0.228, 0.6266], ["O", "1a", 0.623, 0.0831, 0.9413], ["O", "1a", 0.6684, 0.6289, 0.9438], ["O", "1a", 0.6975, 0.4669, 0.2626], ["O", "1a", 0.7512, 0.0328, 0.2465], ["O", "1a", 0.8262, 0.8791, 0.553], ["O", "1a", 0.8826, 0.4208, 0.5333], ["O", "1a", 0.9184, 0.3029, 0.8509], ["O", "1a", 0.9801, 0.8017, 0.8341]], "relaxed_in": "r²SCAN", "starting_structure": "a calculated one from the Materials Project"}, "values": {"spontaneous_polarisation_μC_per_cm2": null, "switching_barrier_upper_bound_meV_per_atom": null, "polar_well_depth_upper_bound_meV_per_atom": null, "ideal_switching_field_upper_bound_MV_per_cm": null}, "ground_state": {"method": "r²SCAN", "program": "dft", "energy_above_hull_meV_per_atom": 70, "magnetic_order": "ferromagnetic", "kind_of_order_is_decided_in_this_method": false}, "notes_on_the_results": {"notes": ["This run failed a check, so its figures are only in these notes, as calculated, and aren't given as values. The non-polar structure that was found is so distant that, without a firm path to it, it says little of the polar well.", "No polarisation or barrier is given. The reference is a non-polar structure halfway to the reversed crystal, but its moments aren't the crystal's. Each atom is taken straight to a nearby place of its kind in the reversed copy, so routes on which a group turns far, and most on which layers slide, aren't tried.", "Relaxed with its symmetry held, the reference has space group P-1, and came out 68.3 meV per atom above the crystal.", "With its own axes and origin, it has a = 6.267 Å, b = 7.074 Å, c = 8.351 Å, alpha = 77.22°, beta = 78.79° and gamma = 73.59°, with Y at 1a (0, 0, 0), Zr at 1c (0, 0.5, 0), Zr at 2i (0.2354, 0.807, 0.6192), Zr at 2i (0.2559, 0.2729, 0.604), Zr at 2i (0.3421, 0.1002, 0.2489), Zr at 2i (0.4012, 0.6156, 0.1738), O at 1f (0.5, 0, 0.5), O at 1g (0, 0.5, 0.5), O at 2i (0.0211, 0.2179, 0.1668), O at 2i (0.0533, 0.6822, 0.1575), O at 2i (0.0903, 0.138, 0.4727), O at 2i (0.269, 0.4937, 0.733), O at 2i (0.2866, 0.9907, 0.7725), O at 2i (0.3411, 0.9172, 0.0915), O at 2i (0.3569, 0.384, 0.0431), O at 2i (0.3814, 0.7647, 0.3799) and O at 2i (0.408, 0.3432, 0.3505).", "The search found only far references, which take a large shear, or a shift of over 1.2 Å for some atom or 0.56 Å as a root mean square. A real crystal may well not switch by so long a route.", "The remaining notes are on the crystal's structure and ground state.", "The crystal's relaxation moved far from the starting structure.", "The magnetic order is undecided, since the lowest states are too close to rank with confidence."]}, "run_times": {"this_property": ["r²SCAN relaxation, 2 runs (30 atoms, spin-polarised): 23 s (60 k-points, 2 steps) and 69 s (36 k-points, 16 steps) on 16 vCPUs (AMD EPYC).", "r²SCAN single point (30 atoms, 120 k-points, spin-polarised): 53 s on 16 vCPUs (AMD EPYC).", "r²SCAN single point with band energies, 3 runs (30 atoms, 120 k-points, spin-polarised): from 41 s (bands at 15 k-points) to 84 s (bands at 239 k-points) on 16 vCPUs (AMD EPYC), summing to 3.4 min.", "Together these used 93 vCPU-minutes."]}}